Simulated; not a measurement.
{"formula": "CaMgSi2O6", "space_group": "C2/c", "property": "electric field gradients and quadrupole couplings", "method": {"name": "r²SCAN", "program": "dft", "known_error": "In our tests on 74 crystals, 83 quadrupole couplings of various elements lay typically 10% from the measured ones, and within 25% four times in five, though small ones can be far off."}, "notes": ["The gradients are for atoms at rest. Vzz is the tensor's principal value of largest size. A coupling is the size of eQVzz/h, for the isotope's tabulated quadrupole moment Q (Stone, IAEA, INDC(NDS)-0833, 2021). A site's number counts its element's sites in the structure's order.", "The remaining notes are on the crystal's structure and ground state.", "A crystal with this formula and space group has been made, but this one began from another, predicted structure, and needn't have the same arrangement of atoms.", "The gap in r²SCAN is typically 20 to 30% too narrow, by our tests."], "structure": {"cell": {"a": 10.279, "b": 9.494, "c": 5.51, "beta": 112.22}, "sites": [["Ca", "4e", 0, 0.1065, 0.25], ["Mg", "4e", 0, 0.7484, 0.25], ["Si", "8f", 0.2044, 0.4161, 0.1759], ["O", "8f", 0.1148, 0.274, 0.1232], ["O", "8f", 0.1262, 0.0996, 0.6934], ["O", "8f", 0.1588, 0.4813, 0.8741]], "relaxed_in": "r²SCAN", "starting_structure": "a calculated one from the Alexandria database"}, "values": {"sites": {"Ca": {"Vzz_1e21_V_per_m2": 2.48, "asymmetry": 0.03, "isotope": "43Ca", "quadrupole_coupling_size_MHz": 2.45, "highest_NQR_line_MHz": 0.524}, "Mg": {"Vzz_1e21_V_per_m2": -3.83, "asymmetry": 0.08, "Vzz_axis": "towards a neighbouring O", "isotope": "25Mg", "quadrupole_coupling_size_MHz": 18.4, "highest_NQR_line_MHz": 5.52}, "Si": {"Vzz_1e21_V_per_m2": -3.64, "asymmetry": 0.26}, "O1": {"Vzz_1e21_V_per_m2": 4.66, "asymmetry": 0.58, "isotope": "17O", "quadrupole_coupling_size_MHz": 2.88, "highest_NQR_line_MHz": 0.817}, "O2": {"Vzz_1e21_V_per_m2": 4.96, "asymmetry": 0.52, "isotope": "17O", "quadrupole_coupling_size_MHz": 3.07, "highest_NQR_line_MHz": 0.878}, "O3": {"Vzz_1e21_V_per_m2": 9.24, "asymmetry": 0.42, "isotope": "17O", "quadrupole_coupling_size_MHz": 5.72, "highest_NQR_line_MHz": 1.66}}}, "measured": ["Measured: field gradient asymmetry 0.75 (for Mg, by magic-angle-spinning NMR, on a powder).", "Measured: quadrupole coupling 2.1 MHz (for Mg, for ²⁵Mg, by magic-angle-spinning NMR, on a powder)."], "ground_state": {"method": "r²SCAN", "program": "dft", "energy_above_hull_meV_per_atom": 80, "magnetic_order": "none"}, "notes_on_the_results": {"notes": ["The remaining notes are on the crystal's structure and ground state.", "The crystal lies 80 meV per atom above another structure of this formula, a measured one (COD 1000007) in space group C2/c too but with its atoms arranged differently."]}, "run_times": {"this_property": ["r²SCAN single point with electric field gradients (20 atoms, 168 k-points): 9 s on 16 vCPUs (Intel Xeon)."]}}